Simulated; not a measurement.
{"material": "amorphous Zn₀.₈Mg₀.₂O₁ on GaN", "family": "amorphous insulators on GaN and silicon carbide", "design": {"channel": "GaN", "host": "Zn", "guest": "Mg", "share": 0.2, "nitrogen": 0}, "what": "one periodic stack of amorphous Zn₀.₈Mg₀.₂O₁ and GaN(0001), with two interfaces", "formula": "Ga120Mg15Zn60H18N120O84", "method": "Quenched from the melt with the learned potential PET-MAD, and partly relaxed in r²SCAN with the channel's inner planes held. The barriers use this stack's line-up, HSE06 edges for the channel, and dielectric-dependent PBE0 edges for the vibrating glass. The channel is two mirrored halves, whose backs are capped with hydrogen and face each other across a gap.", "check_against_measurements": {"summary": "Barriers for holes were compared with 18 photoemission values from three groups, mostly of simple oxides on GaN. A change of insulator within one group's values was 0.63 eV off, against 1.03 eV for predicting no change, but among the metal oxides alone it was hardly better than predicting no change. Barriers for electrons failed the same check (1.6 eV off, no better than no change), and oxynitrides, the interface's own dipole and the other properties are unchecked.", "properties": {"barrier for holes": {"bar": "missed, with an error in a change of 0.63 eV, where 0.5 was allowed and predicting no change gives 1.03", "least_change_taken_as_resolved": "0.65 eV"}}, "failed": {"barrier for electrons": "an error in a change of 1.63 eV, against a bar of 0.50 and 1.60 for predicting no change"}}, "known_limit": "Against 12 measured cases on GaN and SiC, ten of this method's conduction edges were within about 0.8 eV, as often high as low. MgO's was about 3 eV too low, and that of an oxide of Al and Ti 1.5 eV too high. So a change in the barrier for electrons between insulators was no better than predicting none.", "caveats": ["By our own rule, a cell is partly crystallised if its cations' strongest Bragg peak is over half a perfect crystal's. Glassy ones have 0.15 to 0.4 of it, and some lie between.", "The hybrid's gaps of these glasses can miss those of real films by about 2 eV either way. Silica's is 9.9 eV against a measured 8.9 (Afanas'ev and Stesmans, 2000), and MgO's barriers on GaN are 2.3 eV for holes and 0.1 for electrons, against a measured 1.2 and 2.8 (Supardan and colleagues, 2019)."], "against_photoemission": "This very pair wasn't compared. In the check's ZnO on GaN, the barrier for holes is 0.71 eV below one group's measured value. This design may miss by another amount.", "quench_ps": 14.7, "partly_crystallised": false, "strongest_bragg_peak_of_the_cations": 0.456, "barriers_ev": {"electrons": -0.348, "holes": 0.494}, "r2scan_gap_at_one_k_point_ev": 1.678, "largest_force_left_ev_angstrom": 0.081, "structure_from_learned_potential": {"lattice_angstrom": [[9.567, 5.524, 0.0], [-9.567, 5.524, 0.0], [0.0, 0.0, 49.202]], "sites_fractional": [["Ga", 0.9986, 0.5014, 0.5705], ["Ga", 0.1634, 0.8327, 0.5699], ["Ga", 0.0002, 0.0017, 0.5706], ["Ga", 0.1697, 0.3346, 0.5701], ["Ga", 0.3322, 0.6668, 0.5696], ["Ga", 0.3329, 0.1667, 0.5708], ["Ga", 0.503, 0.5045, 0.5698], ["Ga", 0.6683, 0.8363, 0.5693], ["Ga", 0.4999, 0.9987, 0.5688], ["Ga", 0.6657, 0.3332, 0.5708], ["Ga", 0.8337, 0.6715, 0.57], ["Ga", 0.8378, 0.1698, 0.5695], ["N", 0.1652, 0.6668, 0.5572], ["N", 0.3325, 0.0004, 0.5574], ["N", 0.1678, 0.1672, 0.5574], ["N", 0.3348, 0.5012, 0.5571], ["N", 0.4993, 0.8325, 0.5566], ["N", 0.4998, 0.3339, 0.5579], ["N", 0.6677, 0.6693, 0.5565], ["N", 0.8354, 0.0027, 0.5568], ["N", 0.6682, 0.1684, 0.5575], ["N", 0.8312, 0.5009, 0.5578], ["N", 0.9997, 0.836, 0.5568], ["N", 0.0037, 0.3374, 0.5572], ["Ga", 0.1663, 0.6666, 0.5175], ["Ga", 0.3329, 0.0001, 0.5175], ["Ga", 0.1667, 0.1665, 0.5177], ["Ga", 0.3335, 0.5, 0.5174], ["Ga", 0.4999, 0.833, 0.5172], ["Ga", 0.5, 0.3332, 0.5178], ["Ga", 0.6669, 0.6669, 0.5172], ["Ga", 0.8339, 0.0003, 0.5173], ["Ga", 0.6671, 0.1672, 0.5175], ["Ga", 0.833, 0.5001, 0.5178], ["Ga", 0.9999, 0.8338, 0.5174], ["Ga", 0.0008, 0.3342, 0.5175], ["N", 0.0, 0.5, 0.5045], ["N", 0.1667, 0.8333, 0.5045], ["N", 0.0, 0.0, 0.5045], ["N", 0.1667, 0.3333, 0.5045], ["N", 0.3333, 0.6667, 0.5045], ["N", 0.3333, 0.1667, 0.5045], ["N", 0.5, 0.5, 0.5045], ["N", 0.6667, 0.8333, 0.5045], ["N", 0.5, 0.0, 0.5045], ["N", 0.6667, 0.3333, 0.5045], ["N", 0.8333, 0.6667, 0.5045], ["N", 0.8333, 0.1667, 0.5045], ["Ga", 0.0, 0.5, 0.4647], ["Ga", 0.1667, 0.8333, 0.4647], ["Ga", 0.0, 0.0, 0.4647], ["Ga", 0.1667, 0.3333, 0.4647], ["Ga", 0.3333, 0.6667, 0.4647], ["Ga", 0.3333, 0.1667, 0.4647], ["Ga", 0.5, 0.5, 0.4647], ["Ga", 0.6667, 0.8333, 0.4647], ["Ga", 0.5, 0.0, 0.4647], ["Ga", 0.6667, 0.3333, 0.4647], ["Ga", 0.8333, 0.6667, 0.4647], ["Ga", 0.8333, 0.1667, 0.4647], ["N", 0.1667, 0.6667, 0.4517], ["N", 0.3333, 1.0, 0.4517], ["N", 0.1667, 0.1667, 0.4517], ["N", 0.3333, 0.5, 0.4517], ["N", 0.5, 0.8333, 0.4517], ["N", 0.5, 0.3333, 0.4517], ["N", 0.6667, 0.6667, 0.4517], ["N", 0.8333, 1.0, 0.4517], ["N", 0.6667, 0.1667, 0.4517], ["N", 0.8333, 0.5, 0.4517], ["N", 0.0, 0.8333, 0.4517], ["N", 1.0, 0.3333, 0.4517], ["Ga", 0.1667, 0.6667, 0.4119], ["Ga", 0.3333, 1.0, 0.4119], ["Ga", 0.1667, 0.1667, 0.4119], ["Ga", 0.3333, 0.5, 0.4119], ["Ga", 0.5, 0.8333, 0.4119], ["Ga", 0.5, 0.3333, 0.4119], ["Ga", 0.6667, 0.6667, 0.4119], ["Ga", 0.8333, 1.0, 0.4119], ["Ga", 0.6667, 0.1667, 0.4119], ["Ga", 0.8333, 0.5, 0.4119], ["Ga", 0.0, 0.8333, 0.4119], ["Ga", 1.0, 0.3333, 0.4119], ["N", 0.0, 0.5, 0.3989], ["N", 0.1667, 0.8333, 0.3989], ["N", 0.0, 0.0, 0.3989], ["N", 0.1667, 0.3333, 0.3989], ["N", 0.3333, 0.6667, 0.3989], ["N", 0.3333, 0.1667, 0.3989], ["N", 0.5, 0.5, 0.3989], ["N", 0.6667, 0.8333, 0.3989], ["N", 0.5, 0.0, 0.3989], ["N", 0.6667, 0.3333, 0.3989], ["N", 0.8333, 0.6667, 0.3989], ["N", 0.8333, 0.1667, 0.3989], ["Ga", 0.0, 0.5, 0.3591], ["Ga", 0.1667, 0.8333, 0.3591], ["Ga", 0.0, 0.0, 0.3591], ["Ga", 0.1667, 0.3333, 0.3591], ["Ga", 0.3333, 0.6667, 0.3591], ["Ga", 0.3333, 0.1667, 0.3591], ["Ga", 0.5, 0.5, 0.3591], ["Ga", 0.6667, 0.8333, 0.3591], ["Ga", 0.5, 0.0, 0.3591], ["Ga", 0.6667, 0.3333, 0.3591], ["Ga", 0.8333, 0.6667, 0.3591], ["Ga", 0.8333, 0.1667, 0.3591], ["N", 0.1667, 0.6667, 0.3461], ["N", 0.3333, 1.0, 0.3461], ["N", 0.1667, 0.1667, 0.3461], ["N", 0.3333, 0.5, 0.3461], ["N", 0.5, 0.8333, 0.3461], ["N", 0.5, 0.3333, 0.3461], ["N", 0.6667, 0.6667, 0.3461], ["N", 0.8333, 1.0, 0.3461], ["N", 0.6667, 0.1667, 0.3461], ["N", 0.8333, 0.5, 0.3461], ["N", 0.0, 0.8333, 0.3461], ["N", 1.0, 0.3333, 0.3461], ["H", 0.3333, 1.0, 0.3254], ["H", 0.1667, 0.1667, 0.3254], ["H", 0.3333, 0.5, 0.3254], ["H", 0.5, 0.8333, 0.3254], ["H", 0.6667, 0.6667, 0.3254], ["H", 0.6667, 0.1667, 0.3254], ["H", 0.8333, 0.5, 0.3254], ["H", 0.0, 0.8333, 0.3254], ["H", 1.0, 0.3333, 0.3254], ["Ga", 0.9986, 0.4983, 0.9981], ["Ga", 0.1669, 0.8334, 0.9996], ["Ga", 0.0011, 0.0058, 0.9996], ["Ga", 0.1712, 0.3365, 0.9997], ["Ga", 0.3339, 0.6674, 0.9997], ["Ga", 0.335, 0.1669, 0.9989], ["Ga", 0.5018, 0.4993, 0.0007], ["Ga", 0.6685, 0.8321, 0.0004], ["Ga", 0.5022, 0.9995, 0.0013], ["Ga", 0.6665, 0.3345, 0.001], ["Ga", 0.8395, 0.6722, 0.0009], ["Ga", 0.8318, 0.1663, 0.9995], ["N", 0.1644, 0.6646, 0.0121], ["N", 0.3336, 0.9994, 0.0128], ["N", 0.1699, 0.1697, 0.0126], ["N", 0.3356, 0.5025, 0.0131], ["N", 0.501, 0.8318, 0.0133], ["N", 0.4992, 0.3319, 0.0135], ["N", 0.6697, 0.6664, 0.0134], ["N", 0.8328, 0.0014, 0.0131], ["N", 0.6679, 0.1681, 0.0134], ["N", 0.8361, 0.5021, 0.0126], ["N", 0.0042, 0.8395, 0.0131], ["N", 0.0007, 0.3338, 0.0118], ["Ga", 0.1662, 0.6662, 0.0523], ["Ga", 0.3331, 0.0001, 0.0526], ["Ga", 0.1674, 0.1671, 0.0524], ["Ga", 0.3336, 0.5003, 0.0527], ["Ga", 0.5001, 0.8328, 0.0529], ["Ga", 0.4995, 0.3328, 0.0529], ["Ga", 0.667, 0.6666, 0.0529], ["Ga", 0.8335, 0.0003, 0.0527], ["Ga", 0.6672, 0.1669, 0.053], ["Ga", 0.8342, 0.5004, 0.0526], ["Ga", 0.0009, 0.8346, 0.0527], ["Ga", 0.0002, 0.3336, 0.0522], ["N", 0.0, 0.5, 0.0658], ["N", 0.1667, 0.8333, 0.0658], ["N", 0.0, 0.0, 0.0658], ["N", 0.1667, 0.3333, 0.0658], ["N", 0.3333, 0.6667, 0.0658], ["N", 0.3333, 0.1667, 0.0658], ["N", 0.5, 0.5, 0.0658], ["N", 0.6667, 0.8333, 0.0658], ["N", 0.5, 0.0, 0.0658], ["N", 0.6667, 0.3333, 0.0658], ["N", 0.8333, 0.6667, 0.0658], ["N", 0.8333, 0.1667, 0.0658], ["Ga", 0.0, 0.5, 0.1056], ["Ga", 0.1667, 0.8333, 0.1056], ["Ga", 0.0, 0.0, 0.1056], ["Ga", 0.1667, 0.3333, 0.1056], ["Ga", 0.3333, 0.6667, 0.1056], ["Ga", 0.3333, 0.1667, 0.1056], ["Ga", 0.5, 0.5, 0.1056], ["Ga", 0.6667, 0.8333, 0.1056], ["Ga", 0.5, 0.0, 0.1056], ["Ga", 0.6667, 0.3333, 0.1056], ["Ga", 0.8333, 0.6667, 0.1056], ["Ga", 0.8333, 0.1667, 0.1056], ["N", 0.1667, 0.6667, 0.1186], ["N", 0.3333, 1.0, 0.1186], ["N", 0.1667, 0.1667, 0.1186], ["N", 0.3333, 0.5, 0.1186], ["N", 0.5, 0.8333, 0.1186], ["N", 0.5, 0.3333, 0.1186], ["N", 0.6667, 0.6667, 0.1186], ["N", 0.8333, 1.0, 0.1186], ["N", 0.6667, 0.1667, 0.1186], ["N", 0.8333, 0.5, 0.1186], ["N", 0.0, 0.8333, 0.1186], ["N", 1.0, 0.3333, 0.1186], ["Ga", 0.1667, 0.6667, 0.1584], ["Ga", 0.3333, 1.0, 0.1584], ["Ga", 0.1667, 0.1667, 0.1584], ["Ga", 0.3333, 0.5, 0.1584], ["Ga", 0.5, 0.8333, 0.1584], ["Ga", 0.5, 0.3333, 0.1584], ["Ga", 0.6667, 0.6667, 0.1584], ["Ga", 0.8333, 1.0, 0.1584], ["Ga", 0.6667, 0.1667, 0.1584], ["Ga", 0.8333, 0.5, 0.1584], ["Ga", 0.0, 0.8333, 0.1584], ["Ga", 1.0, 0.3333, 0.1584], ["N", 0.0, 0.5, 0.1714], ["N", 0.1667, 0.8333, 0.1714], ["N", 0.0, 0.0, 0.1714], ["N", 0.1667, 0.3333, 0.1714], ["N", 0.3333, 0.6667, 0.1714], ["N", 0.3333, 0.1667, 0.1714], ["N", 0.5, 0.5, 0.1714], ["N", 0.6667, 0.8333, 0.1714], ["N", 0.5, 0.0, 0.1714], ["N", 0.6667, 0.3333, 0.1714], ["N", 0.8333, 0.6667, 0.1714], ["N", 0.8333, 0.1667, 0.1714], ["Ga", 0.0, 0.5, 0.2111], ["Ga", 0.1667, 0.8333, 0.2111], ["Ga", 0.0, 0.0, 0.2111], ["Ga", 0.1667, 0.3333, 0.2111], ["Ga", 0.3333, 0.6667, 0.2111], ["Ga", 0.3333, 0.1667, 0.2111], ["Ga", 0.5, 0.5, 0.2111], ["Ga", 0.6667, 0.8333, 0.2111], ["Ga", 0.5, 0.0, 0.2111], ["Ga", 0.6667, 0.3333, 0.2111], ["Ga", 0.8333, 0.6667, 0.2111], ["Ga", 0.8333, 0.1667, 0.2111], ["N", 0.1667, 0.6667, 0.2242], ["N", 0.3333, 1.0, 0.2242], ["N", 0.1667, 0.1667, 0.2242], ["N", 0.3333, 0.5, 0.2242], ["N", 0.5, 0.8333, 0.2242], ["N", 0.5, 0.3333, 0.2242], ["N", 0.6667, 0.6667, 0.2242], ["N", 0.8333, 1.0, 0.2242], ["N", 0.6667, 0.1667, 0.2242], ["N", 0.8333, 0.5, 0.2242], ["N", 0.0, 0.8333, 0.2242], ["N", 1.0, 0.3333, 0.2242], ["H", 0.3333, 1.0, 0.2449], ["H", 0.1667, 0.1667, 0.2449], ["H", 0.3333, 0.5, 0.2449], ["H", 0.5, 0.8333, 0.2449], ["H", 0.6667, 0.6667, 0.2449], ["H", 0.6667, 0.1667, 0.2449], ["H", 0.8333, 0.5, 0.2449], ["H", 0.0, 0.8333, 0.2449], ["H", 1.0, 0.3333, 0.2449], ["Zn", 0.2596, 0.9686, 0.8967], ["Zn", 0.549, 0.3596, 0.7425], ["Zn", 0.3622, 0.8253, 0.7294], ["O", 0.5126, 0.95, 0.7049], ["O", 0.4665, 0.5797, 0.8142], ["Zn", 0.4089, 0.0267, 0.7793], ["O", 0.1761, 0.3338, 0.608], ["O", 0.142, 0.4977, 0.6517], ["O", 0.9142, 0.7895, 0.7072], ["Mg", 0.4668, 0.5098, 0.8926], ["Zn", 0.8222, 0.2479, 0.8419], ["Mg", 0.5065, 0.1269, 0.7097], ["Zn", 0.0826, 0.3137, 0.8805], ["Zn", 0.3354, 0.2444, 0.7806], ["Zn", 0.1814, 0.1836, 0.9403], ["Zn", 0.1615, 0.3548, 0.6736], ["O", 0.6709, 0.8403, 0.6066], ["Mg", 0.8243, 0.9991, 0.9416], ["Zn", 0.6701, 0.1556, 0.6215], ["O", 0.6301, 0.6612, 0.8699], ["Zn", 0.6775, 0.3417, 0.6687], ["O", 0.9973, 0.0186, 0.9623], ["Mg", 0.0151, 0.3407, 0.6256], ["O", 0.0687, 0.9512, 0.8216], ["Mg", 0.6727, 0.683, 0.6284], ["O", 0.8437, 0.3457, 0.6812], ["Zn", 0.7047, 0.2393, 0.7705], ["Zn", 0.1702, 0.6711, 0.6281], ["O", 0.9994, 0.0035, 0.6085], ["Zn", 0.0336, 0.7281, 0.7277], ["O", 0.1804, 0.349, 0.9618], ["O", 0.0165, 0.6932, 0.6574], ["O", 0.9667, 0.3741, 0.8641], ["Mg", 0.528, 0.9774, 0.8375], ["O", 0.1282, 0.9939, 0.9168], ["O", 0.7085, 0.5161, 0.6542], ["O", 0.7065, 0.1968, 0.8092], ["O", 0.6724, 0.825, 0.9627], ["Zn", 0.6347, 0.8089, 0.895], ["O", 0.0368, 0.5589, 0.7155], ["O", 0.8073, 0.0105, 0.702], ["O", 0.8363, 0.8449, 0.6548], ["Zn", 0.835, 0.1631, 0.6775], ["O", 0.36, 0.3366, 0.9167], ["O", 0.5582, 0.1999, 0.9155], ["O", 0.8345, 0.6813, 0.6076], ["O", 0.5529, 0.3646, 0.8486], ["Mg", 0.565, 0.2563, 0.8166], ["Zn", 0.5598, 0.0302, 0.8968], ["Zn", 0.985, 0.0159, 0.8952], ["O", 0.5061, 0.1685, 0.6685], ["O", 0.1572, 0.02, 0.66], ["Zn", 0.5286, 0.7988, 0.7785], ["O", 0.0753, 0.1387, 0.8662], ["Zn", 0.9547, 0.1088, 0.7359], ["O", 0.9522, 0.1949, 0.8123], ["O", 0.363, 0.3581, 0.6545], ["O", 0.6782, 0.2117, 0.7304], ["Zn", 0.8384, 0.6761, 0.6758], ["O", 0.4995, 0.9931, 0.6066], ["O", 0.5112, 0.5136, 0.6075], ["Mg", 0.3349, 0.1885, 0.6754], ["Zn", 0.4529, 0.5373, 0.6789], ["O", 0.8486, 0.1792, 0.6071], ["O", 0.3303, 0.6698, 0.9618], ["Mg", 0.8423, 0.4019, 0.7253], ["O", 0.4139, 0.0398, 0.8182], ["Zn", 0.0024, 0.3182, 0.945], ["Zn", 0.8331, 0.5176, 0.6233], ["O", 0.0195, 0.2032, 0.9166], ["Zn", 0.8529, 0.5482, 0.776], ["Zn", 0.8299, 0.0003, 0.6269], ["O", 0.9915, 0.493, 0.9586], ["O", 0.5073, 0.9968, 0.9638], ["O", 0.1001, 0.1056, 0.7152], ["O", 0.3284, 0.6623, 0.6075], ["O", 0.506, 0.4964, 0.9633], ["O", 0.8246, 0.1661, 0.9613], ["Zn", 0.8189, 0.506, 0.9466], ["Zn", 0.1612, 0.5022, 0.733], ["O", 0.2754, 0.2348, 0.8165], ["O", 0.4747, 0.82, 0.8654], ["O", 0.3629, 0.8959, 0.9135], ["Zn", 0.5072, 0.8294, 0.9449], ["Mg", 0.9985, 0.8415, 0.6288], ["O", 0.2386, 0.0384, 0.7682], ["Zn", 0.7501, 0.689, 0.7324], ["Mg", 0.2508, 0.2978, 0.7284], ["O", 0.6088, 0.8859, 0.8135], ["Zn", 0.6592, 0.1694, 0.946], ["Zn", 0.0244, 0.532, 0.6765], ["Zn", 0.3335, 0.7143, 0.8926], ["O", 0.7191, 0.5145, 0.8041], ["O", 0.1431, 0.6137, 0.9044], ["O", 0.6309, 0.7098, 0.7615], ["Zn", 0.2604, 0.0514, 0.8334], ["O", 0.0106, 0.1938, 0.6566], ["Mg", 0.1663, 0.6652, 0.9432], ["Zn", 0.6729, 0.8284, 0.6818], ["Zn", 0.9834, 0.2973, 0.7788], ["O", 0.8584, 0.6872, 0.9629], ["O", 0.988, 0.4975, 0.6085], ["O", 0.1537, 0.8298, 0.6074], ["Mg", 0.9783, 0.9839, 0.6847], ["O", 0.6367, 0.1335, 0.8628], ["O", 0.3872, 0.2113, 0.715], ["O", 0.6879, 0.0397, 0.6506], ["Zn", 0.6745, 0.6614, 0.9474], ["Zn", 0.2141, 0.0312, 0.7298], ["Mg", 0.6665, 0.0226, 0.7324], ["Zn", 0.352, 0.5072, 0.9449], ["Zn", 0.1573, 0.1607, 0.6283], ["Zn", 0.3396, 0.5036, 0.6252], ["O", 0.6679, 0.3378, 0.9634], ["Zn", 0.182, 0.8585, 0.6747], ["Zn", 0.7687, 0.0482, 0.7998], ["O", 0.9755, 0.7372, 0.764], ["O", 0.2237, 0.875, 0.7137], ["O", 0.3339, 0.1634, 0.6095], ["Zn", 0.4618, 0.5917, 0.7375], ["O", 0.3395, 0.1626, 0.961], ["O", 0.6596, 0.326, 0.61], ["Zn", 0.3766, 0.4109, 0.8349], ["O", 0.8828, 0.6165, 0.8674], ["O", 0.6571, 0.9621, 0.918], ["Zn", 0.727, 0.5398, 0.8438], ["O", 0.8324, 0.8522, 0.9112], ["O", 0.595, 0.6572, 0.7053], ["O", 0.4053, 0.4038, 0.7547], ["Zn", 0.4984, 0.8191, 0.6248], ["O", 0.4964, 0.939, 0.7602], ["Zn", 0.6029, 0.5819, 0.7908], ["Zn", 0.0661, 0.1257, 0.8267], ["Zn", 0.5467, 0.2432, 0.8773], ["O", 0.6868, 0.5303, 0.9206], ["Zn", 0.0669, 0.8862, 0.7875], ["Zn", 0.2694, 0.234, 0.8829], ["O", 0.1659, 0.8292, 0.9613], ["Zn", 0.344, 0.9965, 0.9477], ["O", 0.8966, 0.4042, 0.7658], ["O", 0.3332, 0.657, 0.7455], ["O", 0.4536, 0.6533, 0.9152], ["O", 0.5258, 0.6975, 0.6527], ["Zn", 0.5407, 0.723, 0.8411], ["Zn", 0.5035, 0.9719, 0.6671], ["Mg", 0.5102, 0.3332, 0.9394], ["O", 0.2818, 0.4474, 0.7026], ["O", 0.3342, 0.109, 0.8701], ["O", 0.2969, 0.4189, 0.8691], ["O", 0.8127, 0.0777, 0.7607], ["Zn", 0.7965, 0.6762, 0.8934], ["O", 0.3243, 0.858, 0.6504], ["O", 0.5227, 0.2445, 0.776], ["Zn", 0.4925, 0.3445, 0.6251], ["Zn", 0.9954, 0.5439, 0.8789], ["Zn", 0.0133, 0.8641, 0.9462], ["O", 0.7375, 0.5034, 0.7355], ["O", 0.094, 0.3141, 0.7469], ["Zn", 0.328, 0.9896, 0.6224]]}, "structure_after_r2scan": {"lattice_angstrom": [[9.567, 5.524, 0.0], [-9.567, 5.524, 0.0], [0.0, 0.0, 49.202]], "sites_fractional": [["Ga", 0.9974, 0.4994, 0.5708], ["Ga", 0.1623, 0.8307, 0.5702], ["Ga", 0.9991, 0.9997, 0.5708], ["Ga", 0.1687, 0.3325, 0.5703], ["Ga", 0.331, 0.6647, 0.5698], ["Ga", 0.3318, 0.1646, 0.5711], ["Ga", 0.502, 0.5027, 0.57], ["Ga", 0.6672, 0.8343, 0.5695], ["Ga", 0.4987, 0.9965, 0.5691], ["Ga", 0.6646, 0.3311, 0.5711], ["Ga", 0.8327, 0.6697, 0.5703], ["Ga", 0.8368, 0.1678, 0.5697], ["N", 0.1641, 0.6649, 0.5573], ["N", 0.3316, 0.9986, 0.5575], ["N", 0.1668, 0.1652, 0.5576], ["N", 0.3338, 0.4993, 0.5572], ["N", 0.4983, 0.8306, 0.5567], ["N", 0.4988, 0.3321, 0.5581], ["N", 0.6668, 0.6675, 0.5567], ["N", 0.8344, 0.0009, 0.5569], ["N", 0.6671, 0.1665, 0.5576], ["N", 0.8301, 0.4991, 0.558], ["N", 0.9987, 0.8341, 0.5569], ["N", 0.0028, 0.3356, 0.5573], ["Ga", 0.1663, 0.6665, 0.5177], ["Ga", 0.3328, 1.0, 0.5177], ["Ga", 0.1667, 0.1664, 0.5178], ["Ga", 0.3334, 0.4999, 0.5176], ["Ga", 0.4999, 0.8328, 0.5173], ["Ga", 0.4999, 0.3331, 0.5179], ["Ga", 0.6669, 0.6669, 0.5174], ["Ga", 0.8339, 0.0002, 0.5175], ["Ga", 0.6671, 0.1671, 0.5177], ["Ga", 0.833, 0.5001, 0.518], ["Ga", 0.9998, 0.8337, 0.5176], ["Ga", 0.0008, 0.3341, 0.5177], ["N", 0.0, 0.5, 0.5045], ["N", 0.1667, 0.8333, 0.5045], ["N", 0.0, 0.0, 0.5045], ["N", 0.1667, 0.3333, 0.5045], ["N", 0.3333, 0.6667, 0.5045], ["N", 0.3333, 0.1667, 0.5045], ["N", 0.5, 0.5, 0.5045], ["N", 0.6667, 0.8333, 0.5045], ["N", 0.5, 0.0, 0.5045], ["N", 0.6667, 0.3333, 0.5045], ["N", 0.8333, 0.6667, 0.5045], ["N", 0.8333, 0.1667, 0.5045], ["Ga", 0.0, 0.5, 0.4647], ["Ga", 0.1667, 0.8333, 0.4647], ["Ga", 0.0, 0.0, 0.4647], ["Ga", 0.1667, 0.3333, 0.4647], ["Ga", 0.3333, 0.6667, 0.4647], ["Ga", 0.3333, 0.1667, 0.4647], ["Ga", 0.5, 0.5, 0.4647], ["Ga", 0.6667, 0.8333, 0.4647], ["Ga", 0.5, 0.0, 0.4647], ["Ga", 0.6667, 0.3333, 0.4647], ["Ga", 0.8333, 0.6667, 0.4647], ["Ga", 0.8333, 0.1667, 0.4647], ["N", 0.1667, 0.6667, 0.4517], ["N", 0.3333, 1.0, 0.4517], ["N", 0.1667, 0.1667, 0.4517], ["N", 0.3333, 0.5, 0.4517], ["N", 0.5, 0.8333, 0.4517], ["N", 0.5, 0.3333, 0.4517], ["N", 0.6667, 0.6667, 0.4517], ["N", 0.8333, 1.0, 0.4517], ["N", 0.6667, 0.1667, 0.4517], ["N", 0.8333, 0.5, 0.4517], ["N", 0.0, 0.8333, 0.4517], ["N", 1.0, 0.3333, 0.4517], ["Ga", 0.1667, 0.6667, 0.4119], ["Ga", 0.3333, 1.0, 0.4119], ["Ga", 0.1667, 0.1667, 0.4119], ["Ga", 0.3333, 0.5, 0.4119], ["Ga", 0.5, 0.8333, 0.4119], ["Ga", 0.5, 0.3333, 0.4119], ["Ga", 0.6667, 0.6667, 0.4119], ["Ga", 0.8333, 1.0, 0.4119], ["Ga", 0.6667, 0.1667, 0.4119], ["Ga", 0.8333, 0.5, 0.4119], ["Ga", 0.0, 0.8333, 0.4119], ["Ga", 1.0, 0.3333, 0.4119], ["N", 0.0, 0.5, 0.3989], ["N", 0.1667, 0.8333, 0.3989], ["N", 0.0, 0.0, 0.3989], ["N", 0.1667, 0.3333, 0.3989], ["N", 0.3333, 0.6667, 0.3989], ["N", 0.3333, 0.1667, 0.3989], ["N", 0.5, 0.5, 0.3989], ["N", 0.6667, 0.8333, 0.3989], ["N", 0.5, 0.0, 0.3989], ["N", 0.6667, 0.3333, 0.3989], ["N", 0.8333, 0.6667, 0.3989], ["N", 0.8333, 0.1667, 0.3989], ["Ga", 0.0, 0.5, 0.3591], ["Ga", 0.1667, 0.8333, 0.3591], ["Ga", 0.0, 0.0, 0.3591], ["Ga", 0.1667, 0.3333, 0.3591], ["Ga", 0.3333, 0.6667, 0.3591], ["Ga", 0.3333, 0.1667, 0.3591], ["Ga", 0.5, 0.5, 0.3591], ["Ga", 0.6667, 0.8333, 0.3591], ["Ga", 0.5, 0.0, 0.3591], ["Ga", 0.6667, 0.3333, 0.3591], ["Ga", 0.8333, 0.6667, 0.3591], ["Ga", 0.8333, 0.1667, 0.3591], ["N", 0.1667, 0.6667, 0.3461], ["N", 0.3333, 1.0, 0.3461], ["N", 0.1667, 0.1667, 0.3461], ["N", 0.3333, 0.5, 0.3461], ["N", 0.5, 0.8333, 0.3461], ["N", 0.5, 0.3333, 0.3461], ["N", 0.6667, 0.6667, 0.3461], ["N", 0.8333, 1.0, 0.3461], ["N", 0.6667, 0.1667, 0.3461], ["N", 0.8333, 0.5, 0.3461], ["N", 0.0, 0.8333, 0.3461], ["N", 1.0, 0.3333, 0.3461], ["H", 0.3333, 1.0, 0.3254], ["H", 0.1667, 0.1667, 0.3254], ["H", 0.3333, 0.5, 0.3254], ["H", 0.5, 0.8333, 0.3254], ["H", 0.6667, 0.6667, 0.3254], ["H", 0.6667, 0.1667, 0.3254], ["H", 0.8333, 0.5, 0.3254], ["H", 0.0, 0.8333, 0.3254], ["H", 1.0, 0.3333, 0.3254], ["Ga", 0.998, 0.4981, 0.9982], ["Ga", 0.1664, 0.8332, 0.9998], ["Ga", 0.0006, 0.006, 0.9997], ["Ga", 0.1709, 0.3367, 0.9997], ["Ga", 0.3334, 0.6675, 0.9998], ["Ga", 0.3344, 0.1669, 0.999], ["Ga", 0.5013, 0.4994, 0.0007], ["Ga", 0.6679, 0.8322, 0.0004], ["Ga", 0.5018, 0.9998, 0.0013], ["Ga", 0.6659, 0.3346, 0.0009], ["Ga", 0.839, 0.6723, 0.0009], ["Ga", 0.8313, 0.1664, 0.9996], ["N", 0.1639, 0.6645, 0.0123], ["N", 0.3332, 0.9995, 0.0128], ["N", 0.1695, 0.1699, 0.0127], ["N", 0.3354, 0.5028, 0.0132], ["N", 0.5006, 0.832, 0.0133], ["N", 0.4988, 0.332, 0.0135], ["N", 0.6693, 0.6665, 0.0134], ["N", 0.8324, 0.0016, 0.0131], ["N", 0.6676, 0.1685, 0.0135], ["N", 0.8357, 0.5022, 0.0127], ["N", 0.0039, 0.8397, 0.0131], ["N", 0.0004, 0.3338, 0.0119], ["Ga", 0.1661, 0.6661, 0.0522], ["Ga", 0.3331, 0.0002, 0.0525], ["Ga", 0.1674, 0.1672, 0.0523], ["Ga", 0.3336, 0.5004, 0.0526], ["Ga", 0.5001, 0.8328, 0.0527], ["Ga", 0.4994, 0.3328, 0.0528], ["Ga", 0.667, 0.6666, 0.0528], ["Ga", 0.8334, 0.0004, 0.0526], ["Ga", 0.6671, 0.1669, 0.0529], ["Ga", 0.8342, 0.5004, 0.0525], ["Ga", 0.0009, 0.8347, 0.0527], ["Ga", 0.0002, 0.3336, 0.0521], ["N", 0.0, 0.5, 0.0658], ["N", 0.1667, 0.8333, 0.0658], ["N", 0.0, 0.0, 0.0658], ["N", 0.1667, 0.3333, 0.0658], ["N", 0.3333, 0.6667, 0.0658], ["N", 0.3333, 0.1667, 0.0658], ["N", 0.5, 0.5, 0.0658], ["N", 0.6667, 0.8333, 0.0658], ["N", 0.5, 0.0, 0.0658], ["N", 0.6667, 0.3333, 0.0658], ["N", 0.8333, 0.6667, 0.0658], ["N", 0.8333, 0.1667, 0.0658], ["Ga", 0.0, 0.5, 0.1056], ["Ga", 0.1667, 0.8333, 0.1056], ["Ga", 0.0, 0.0, 0.1056], ["Ga", 0.1667, 0.3333, 0.1056], ["Ga", 0.3333, 0.6667, 0.1056], ["Ga", 0.3333, 0.1667, 0.1056], ["Ga", 0.5, 0.5, 0.1056], ["Ga", 0.6667, 0.8333, 0.1056], ["Ga", 0.5, 0.0, 0.1056], ["Ga", 0.6667, 0.3333, 0.1056], ["Ga", 0.8333, 0.6667, 0.1056], ["Ga", 0.8333, 0.1667, 0.1056], ["N", 0.1667, 0.6667, 0.1186], ["N", 0.3333, 1.0, 0.1186], ["N", 0.1667, 0.1667, 0.1186], ["N", 0.3333, 0.5, 0.1186], ["N", 0.5, 0.8333, 0.1186], ["N", 0.5, 0.3333, 0.1186], ["N", 0.6667, 0.6667, 0.1186], ["N", 0.8333, 1.0, 0.1186], ["N", 0.6667, 0.1667, 0.1186], ["N", 0.8333, 0.5, 0.1186], ["N", 0.0, 0.8333, 0.1186], ["N", 1.0, 0.3333, 0.1186], ["Ga", 0.1667, 0.6667, 0.1584], ["Ga", 0.3333, 1.0, 0.1584], ["Ga", 0.1667, 0.1667, 0.1584], ["Ga", 0.3333, 0.5, 0.1584], ["Ga", 0.5, 0.8333, 0.1584], ["Ga", 0.5, 0.3333, 0.1584], ["Ga", 0.6667, 0.6667, 0.1584], ["Ga", 0.8333, 1.0, 0.1584], ["Ga", 0.6667, 0.1667, 0.1584], ["Ga", 0.8333, 0.5, 0.1584], ["Ga", 0.0, 0.8333, 0.1584], ["Ga", 1.0, 0.3333, 0.1584], ["N", 0.0, 0.5, 0.1714], ["N", 0.1667, 0.8333, 0.1714], ["N", 0.0, 0.0, 0.1714], ["N", 0.1667, 0.3333, 0.1714], ["N", 0.3333, 0.6667, 0.1714], ["N", 0.3333, 0.1667, 0.1714], ["N", 0.5, 0.5, 0.1714], ["N", 0.6667, 0.8333, 0.1714], ["N", 0.5, 0.0, 0.1714], ["N", 0.6667, 0.3333, 0.1714], ["N", 0.8333, 0.6667, 0.1714], ["N", 0.8333, 0.1667, 0.1714], ["Ga", 0.0, 0.5, 0.2111], ["Ga", 0.1667, 0.8333, 0.2111], ["Ga", 0.0, 0.0, 0.2111], ["Ga", 0.1667, 0.3333, 0.2111], ["Ga", 0.3333, 0.6667, 0.2111], ["Ga", 0.3333, 0.1667, 0.2111], ["Ga", 0.5, 0.5, 0.2111], ["Ga", 0.6667, 0.8333, 0.2111], ["Ga", 0.5, 0.0, 0.2111], ["Ga", 0.6667, 0.3333, 0.2111], ["Ga", 0.8333, 0.6667, 0.2111], ["Ga", 0.8333, 0.1667, 0.2111], ["N", 0.1667, 0.6667, 0.2242], ["N", 0.3333, 1.0, 0.2242], ["N", 0.1667, 0.1667, 0.2242], ["N", 0.3333, 0.5, 0.2242], ["N", 0.5, 0.8333, 0.2242], ["N", 0.5, 0.3333, 0.2242], ["N", 0.6667, 0.6667, 0.2242], ["N", 0.8333, 1.0, 0.2242], ["N", 0.6667, 0.1667, 0.2242], ["N", 0.8333, 0.5, 0.2242], ["N", 0.0, 0.8333, 0.2242], ["N", 1.0, 0.3333, 0.2242], ["H", 0.3333, 1.0, 0.2449], ["H", 0.1667, 0.1667, 0.2449], ["H", 0.3333, 0.5, 0.2449], ["H", 0.5, 0.8333, 0.2449], ["H", 0.6667, 0.6667, 0.2449], ["H", 0.6667, 0.1667, 0.2449], ["H", 0.8333, 0.5, 0.2449], ["H", 0.0, 0.8333, 0.2449], ["H", 1.0, 0.3333, 0.2449], ["Zn", 0.2574, 0.9661, 0.8967], ["Zn", 0.5461, 0.3551, 0.7426], ["Zn", 0.3603, 0.8205, 0.7294], ["O", 0.511, 0.9461, 0.7049], ["O", 0.4658, 0.5778, 0.8142], ["Zn", 0.4077, 0.0238, 0.7793], ["O", 0.1744, 0.3304, 0.6082], ["O", 0.1409, 0.4938, 0.6518], ["O", 0.9119, 0.7844, 0.7072], ["Mg", 0.4649, 0.5093, 0.8924], ["Zn", 0.8212, 0.2464, 0.8418], ["Mg", 0.5046, 0.1228, 0.7099], ["Zn", 0.0814, 0.312, 0.8801], ["Zn", 0.3328, 0.2399, 0.7807], ["Zn", 0.1803, 0.1829, 0.9401], ["Zn", 0.1592, 0.3499, 0.6734], ["O", 0.6691, 0.8369, 0.6068], ["Mg", 0.8232, 0.9992, 0.9414], ["Zn", 0.6681, 0.1521, 0.6215], ["O", 0.629, 0.6605, 0.8701], ["Zn", 0.6757, 0.3373, 0.6689], ["O", 0.9957, 0.0176, 0.9625], ["Mg", 0.0135, 0.3372, 0.6258], ["O", 0.067, 0.9475, 0.8217], ["Mg", 0.6709, 0.6797, 0.6286], ["O", 0.8419, 0.3407, 0.6811], ["Zn", 0.7025, 0.2363, 0.7706], ["Zn", 0.1682, 0.6674, 0.6282], ["O", 0.9975, 0.9999, 0.6086], ["Zn", 0.0315, 0.7233, 0.7277], ["O", 0.1799, 0.3485, 0.9619], ["O", 0.0149, 0.6889, 0.6574], ["O", 0.9641, 0.3721, 0.8644], ["Mg", 0.5275, 0.9751, 0.8375], ["O", 0.1269, 0.9924, 0.917], ["O", 0.7068, 0.5115, 0.6544], ["O", 0.7048, 0.1947, 0.8093], ["O", 0.6711, 0.8251, 0.9629], ["Zn", 0.6343, 0.8092, 0.8949], ["O", 0.0346, 0.5541, 0.7155], ["O", 0.8044, 0.0055, 0.7021], ["O", 0.834, 0.8406, 0.655], ["Zn", 0.8323, 0.1578, 0.6776], ["O", 0.359, 0.336, 0.9166], ["O", 0.5565, 0.1981, 0.9156], ["O", 0.8327, 0.6779, 0.6078], ["O", 0.5525, 0.3635, 0.8488], ["Mg", 0.5638, 0.2546, 0.8168], ["Zn", 0.5576, 0.0282, 0.8966], ["Zn", 0.9839, 0.0148, 0.8953], ["O", 0.5037, 0.1647, 0.6687], ["O", 0.1555, 0.0161, 0.6603], ["Zn", 0.5282, 0.7963, 0.7785], ["O", 0.0744, 0.1365, 0.8663], ["Zn", 0.9524, 0.105, 0.7359], ["O", 0.9506, 0.1919, 0.8126], ["O", 0.3615, 0.3546, 0.6547], ["O", 0.6761, 0.2078, 0.7304], ["Zn", 0.837, 0.6717, 0.6758], ["O", 0.4974, 0.9897, 0.6068], ["O", 0.5097, 0.5105, 0.6078], ["Mg", 0.3327, 0.1847, 0.6756], ["Zn", 0.4492, 0.5342, 0.6791], ["O", 0.847, 0.1761, 0.6073], ["O", 0.3283, 0.6687, 0.962], ["Mg", 0.8404, 0.3978, 0.7255], ["O", 0.4133, 0.0376, 0.8183], ["Zn", 0.0019, 0.3182, 0.9449], ["Zn", 0.8314, 0.514, 0.6234], ["O", 0.0191, 0.2031, 0.9166], ["Zn", 0.8506, 0.544, 0.7761], ["Zn", 0.8281, 0.9967, 0.6271], ["O", 0.9902, 0.4923, 0.9588], ["O", 0.5061, 0.9965, 0.9639], ["O", 0.0977, 0.1006, 0.7154], ["O", 0.3262, 0.6586, 0.6076], ["O", 0.505, 0.4962, 0.9634], ["O", 0.8239, 0.166, 0.9614], ["Zn", 0.8178, 0.5053, 0.9464], ["Zn", 0.1591, 0.4978, 0.7331], ["O", 0.2743, 0.2322, 0.8167], ["O", 0.4751, 0.8184, 0.8656], ["O", 0.3608, 0.8939, 0.9136], ["Zn", 0.5051, 0.8283, 0.9448], ["Mg", 0.9967, 0.838, 0.629], ["O", 0.2363, 0.0342, 0.7684], ["Zn", 0.7477, 0.6846, 0.7324], ["Mg", 0.2478, 0.293, 0.7285], ["O", 0.6078, 0.8832, 0.8136], ["Zn", 0.6587, 0.1689, 0.9459], ["Zn", 0.0227, 0.5276, 0.6765], ["Zn", 0.3325, 0.713, 0.8925], ["O", 0.7189, 0.5126, 0.8045], ["O", 0.1424, 0.6111, 0.9046], ["O", 0.6294, 0.7063, 0.7616], ["Zn", 0.2592, 0.0486, 0.8334], ["O", 0.0079, 0.1895, 0.6564], ["Mg", 0.1646, 0.6643, 0.9431], ["Zn", 0.6705, 0.8239, 0.682], ["Zn", 0.9802, 0.2923, 0.7789], ["O", 0.8569, 0.6864, 0.963], ["O", 0.9862, 0.494, 0.6087], ["O", 0.1519, 0.8267, 0.6076], ["Mg", 0.9755, 0.979, 0.685], ["O", 0.6357, 0.1316, 0.8628], ["O", 0.3846, 0.2065, 0.7151], ["O", 0.6854, 0.0358, 0.6506], ["Zn", 0.6736, 0.6616, 0.9474], ["Zn", 0.2116, 0.0262, 0.73], ["Mg", 0.6651, 0.0191, 0.7324], ["Zn", 0.3509, 0.5064, 0.9447], ["Zn", 0.1554, 0.1569, 0.6285], ["Zn", 0.3379, 0.5002, 0.6253], ["O", 0.667, 0.3372, 0.9635], ["Zn", 0.18, 0.8541, 0.6749], ["Zn", 0.7675, 0.046, 0.7998], ["O", 0.9746, 0.7329, 0.7641], ["O", 0.2214, 0.87, 0.7138], ["O", 0.3323, 0.1601, 0.6097], ["Zn", 0.4594, 0.5877, 0.7379], ["O", 0.3382, 0.1619, 0.9612], ["O", 0.6578, 0.3224, 0.6102], ["Zn", 0.3755, 0.4088, 0.8349], ["O", 0.8821, 0.6164, 0.8679], ["O", 0.6554, 0.9616, 0.9181], ["Zn", 0.7266, 0.5388, 0.8441], ["O", 0.831, 0.8519, 0.9115], ["O", 0.5917, 0.6531, 0.7054], ["O", 0.4023, 0.3992, 0.7547], ["Zn", 0.4962, 0.8153, 0.6249], ["O", 0.4944, 0.9349, 0.7601], ["Zn", 0.6017, 0.5781, 0.7908], ["Zn", 0.065, 0.1227, 0.8266], ["Zn", 0.5453, 0.2407, 0.8772], ["O", 0.6854, 0.5298, 0.9209], ["Zn", 0.0645, 0.8829, 0.7875], ["Zn", 0.2693, 0.2331, 0.8826], ["O", 0.1646, 0.8281, 0.9616], ["Zn", 0.3425, 0.9958, 0.9475], ["O", 0.8949, 0.4005, 0.7659], ["O", 0.3305, 0.6527, 0.7459], ["O", 0.4536, 0.6532, 0.9153], ["O", 0.5233, 0.6938, 0.6529], ["Zn", 0.5406, 0.7213, 0.841], ["Zn", 0.5016, 0.9681, 0.6671], ["Mg", 0.509, 0.3323, 0.9393], ["O", 0.2782, 0.4415, 0.7026], ["O", 0.3327, 0.1065, 0.8701], ["O", 0.2955, 0.4178, 0.869], ["O", 0.8103, 0.0735, 0.7608], ["Zn", 0.7947, 0.676, 0.8935], ["O", 0.3223, 0.8541, 0.6505], ["O", 0.5204, 0.2414, 0.7762], ["Zn", 0.4909, 0.3413, 0.6253], ["Zn", 0.9943, 0.5426, 0.879], ["Zn", 0.0117, 0.8629, 0.9461], ["O", 0.7347, 0.4988, 0.7356], ["O", 0.0913, 0.3099, 0.747], ["Zn", 0.3263, 0.9862, 0.6226]]}, "definitions": "The barrier for holes is the channel's valence edge less the insulator's, and that for electrons is the insulator's conduction edge less the channel's. By our own rule, the glass's valence edge passes over one filled level for every 20 anions, which in oxides usually puts it 0.2 to 0.7 eV under the highest, and with nitrogen can put it further. Its conduction edge passes over up to as many empty levels that are spread over fewer than ten atoms.", "run_times": ["r²SCAN and HSE06 on the channel's crystal (4 atoms): 11 s on 16 vCPUs (Intel Xeon).", "melt, quench and vibrations of the glass with PET-MAD, 6 runs (140 atoms): 1,102 to 3,442 s each on 4 vCPUs (AMD EPYC, Intel Xeon).", "r²SCAN relaxation of the glass in the DFT code, 6 runs (140 atoms): 348 to 850 s each on 16 vCPUs (Intel Xeon).", "levels of the glass in the DFT code, once with HSE06 and twice with dielectric-dependent PBE0, 6 runs (140 atoms): 818 to 3,682 s each on 16 vCPUs (Intel Xeon).", "melt and quench of the insulator on the channel with PET-MAD, 10 runs (327 atoms): 1,669 to 2,288 s each on 16 vCPUs (AMD EPYC).", "r²SCAN relaxation of the stack in the DFT code, 10 runs (417 atoms): 431 to 1,272 s each on 16 vCPUs (Intel Xeon)."]}